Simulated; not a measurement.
{"formula": "GeSbS", "space_group": "C2/m", "property": "phonon spectrum", "method": {"name": "harmonic phonons by finite displacements in r²SCAN+rVV10", "program": "Our DFT code for the forces and phonopy 4.13 for the interpolation, with our own scripts for the force constants and sums", "known_error": "In our tests of r²SCAN, 11 of 136 crystals with a measured structure had an imaginary mode, and in 7 crystals whose lowest mode was at 20i to 73i cm⁻¹, VASP's lay within 9 cm⁻¹ of it."}, "notes": ["The force constants are from frozen waves at 6 distinct wavevectors, on a superlattice that is at least 6 Å across.", "The electrons are smeared by 0.15 eV, which weakens any anomaly that comes from the Fermi surface.", "The zone's boundary is listed only where a wave doubles the cell.", "In a metal an imaginary mode can depend on the functional: in our test on a compound without moments, one of about 70i cm⁻¹ in r²SCAN was a real 75 in PBEsol.", "The k-points can move a metal's low modes far: in our tests a denser mesh raised one by half in one metal, and made a large imaginary one real in another.", "The dispersion's lines are in the reciprocal axes of the conventional cell, and run from Γ up to the wave that doubles the primitive cell. A point with * is interpolated, which is least sure for the lowest branches, and can make a real mode imaginary. On a superlattice under 10 Å across, a low mode with * can be off by half or more, as one was in our test of HfVGe.", "A negative frequency is an imaginary one.", "Wavevectors q are in the reciprocal axes of the conventional cell.", "The values leave out spin–orbit coupling."], "caution": "Some of these results are doubtful; see the notes after them.", "structure": {"cell": {"a": 14.663, "b": 3.292, "c": 7.068, "beta": 114.19}, "sites": [["Ge", "4i", 0.0715, 0, 0.3631], ["Sb", "4i", 0.1288, 0, 0.7751], ["S", "4i", 0.3646, 0, 0.7583]], "relaxed_in": "r²SCAN+rVV10", "starting_structure": "a calculated one from the Alexandria database"}, "values": {"has_imaginary_modes": true, "most_imaginary_frequency_cm-1": -134, "most_imaginary_at": "q = (1/2, 1/2, 0)", "highest_frequency_cm-1": 409, "optical_frequencies_at_gamma_cm-1": [39, 48, 66, 83, 107, 116, 134, 161, 172, 195, 233, 350, 351, 398, 409], "frequencies_at_zone_boundary_cm-1": {"q = (1/2, 1/2, 0)": [-134, -106, 43, 70, 80, 107, 114, 126, 162, 165, 174, 188, 199, 217, 369, 371, 396, 399], "q = (1/2, 1/2, 1/2)": [-130, -104, 47, 72, 77, 108, 112, 125, 160, 164, 176, 189, 197, 217, 370, 372, 395, 398], "q = (1, 0, 0)": [7, 28, 42, 47, 50, 62, 84, 107, 123, 128, 161, 172, 199, 234, 351, 351, 402, 405], "q = (1, 0, 1/2)": [15, 33, 45, 48, 60, 67, 84, 111, 118, 127, 158, 171, 199, 235, 351, 351, 408, 408], "q = (0, 0, 1/2)": [16, 35, 45, 47, 49, 71, 85, 110, 123, 126, 158, 170, 196, 235, 351, 352, 402, 408]}, "dispersion_cm-1": {"(ζ, 0, 0)": {"ζ = 0": [0, 0, 0, 39, 48, 66, 83, 107, 116, 134, 161, 172, 195, 233, 350, 351, 398, 409], "ζ = 1/4*": [2, 9, 19, 40, 48, 66, 83, 108, 117, 134, 161, 172, 196, 233, 350, 351, 398, 408], "ζ = 1/2*": [5, 18, 34, 42, 48, 64, 84, 108, 119, 132, 161, 172, 197, 233, 350, 351, 399, 407], "ζ = 3/4*": [6, 25, 42, 46, 47, 63, 84, 107, 122, 129, 161, 172, 198, 234, 350, 351, 401, 406], "ζ = 1": [7, 28, 42, 47, 50, 62, 84, 107, 123, 128, 161, 172, 199, 234, 351, 351, 402, 405]}, "(0, ζ, 0)": {"ζ = 0": [0, 0, 0, 39, 48, 66, 83, 107, 116, 134, 161, 172, 195, 233, 350, 351, 398, 409], "ζ = 1/4*": [-89, -68, 26, 37, 55, 99, 114, 131, 139, 143, 165, 176, 196, 225, 373, 376, 383, 389], "ζ = 1/2*": [-134, -106, 43, 70, 79, 108, 113, 126, 162, 165, 174, 188, 199, 217, 369, 371, 396, 399], "ζ = 3/4*": [-89, -66, 41, 56, 58, 100, 119, 126, 136, 139, 164, 175, 199, 226, 375, 376, 385, 387], "ζ = 1": [7, 28, 42, 47, 50, 62, 84, 107, 123, 128, 161, 172, 199, 234, 351, 351, 402, 405]}, "(0, 0, ζ)": {"ζ = 0": [0, 0, 0, 39, 48, 66, 83, 107, 116, 134, 161, 172, 195, 233, 350, 351, 398, 409], "ζ = 1/8*": [6, 10, 18, 41, 48, 67, 83, 108, 117, 134, 160, 172, 195, 233, 350, 351, 398, 409], "ζ = 1/4*": [11, 21, 34, 45, 47, 68, 84, 109, 119, 131, 159, 171, 196, 234, 351, 352, 400, 408], "ζ = 3/8*": [15, 30, 44, 46, 47, 70, 84, 110, 121, 128, 158, 171, 196, 235, 351, 352, 401, 408], "ζ = 1/2": [16, 35, 45, 47, 49, 71, 85, 110, 123, 126, 158, 170, 196, 235, 351, 352, 402, 408]}}, "density_of_states": {"bin_width_cm-1": 25, "percent_of_modes": [2, 10, 7, 3, 12, 9, 10, 10, 3, 3, 0, 0, 0, 0, 9, 11, 2], "percent_imaginary": 8.9}, "mean_frequency_cm-1": null, "zero_point_energy_meV_per_atom": null, "vibrational_entropy_J_per_K_mol_atoms": null, "isochoric_heat_capacity_J_per_K_mol_atoms": null}, "ground_state": {"method": "r²SCAN+rVV10", "program": "our DFT code", "energy_above_hull_meV_per_atom": 68, "magnetic_order": "none"}, "notes_on_the_results": {"notes": ["The imaginary modes weren't calculated again with more k-points, although too few can make one where the bands are steep.", "There are imaginary modes at 2 of the 6 wavevectors that were calculated. The lowest calculated mode is 134i cm⁻¹ at q = (1/2, 1/2, 0). It has 98% of its kinetic energy on Sb, and moves the atoms mostly along b. Sb moves furthest. So the crystal, as calculated, would distort at 0 K, unless zero-point motion prevents it. Heat can make such a structure stable, which harmonic phonons can't show.", "The sums over the modes don't count as values, since they need every mode to be real. With every imaginary mode, which is 8.9% of all, taken as a real one of the same size, the sums over the zone give a mean frequency of 177 cm⁻¹, a zero-point energy of 33.0 meV per atom, and at 298 K an entropy of 36.6 and a heat capacity of 23.0 J/(K·mol of atoms). The lowest gap in the spectrum runs from 199 to 217 cm⁻¹."]}, "run_times": {"this_property": ["Our DFT code, r²SCAN+rVV10 single point, 49 runs: from 12 s (6 atoms, 624 k-points) to 36 s (12 atoms, 312 k-points) on 16 vCPUs (AMD EPYC), summing to 20 min.", "phonopy, phonon spectrum and thermal properties from given force constants (6 atoms): 2 s on 4 vCPUs (Intel Xeon).", "phonopy, phonon density of states from given force constants (6 atoms): 2 s on 4 vCPUs (AMD EPYC).", "phonopy, phonon dispersion from given force constants (6 atoms): 2 s on 4 vCPUs (AMD EPYC).", "Together these used 5.3 vCPU-hours."]}}